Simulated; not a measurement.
{"formula": "KAg2SbS4", "space_group": "I-42m", "property": "relaxed structure and ground state", "method": {"name": "vdW-DF-cx", "program": "VASP 6.6.1", "in_general": "The crystal is relaxed with density functional theory in VASP, a plane-wave PAW code, using vdW-DF-cx, a nonlocal van der Waals functional, with spin. DFT starts from a learned potential's guess (PET-MAD or PET-OMat) where that lies near the starting structure, and from the starting structure too where the guess goes far. A few collinear magnetic orders are tried wherever a moment survives, and the relaxation keeps the starting symmetry unless such an order lowers it. All this is at 0 K, for perfectly ordered crystals, without zero-point energy, spin–orbit coupling or a Hubbard U. VASP gives the energies, forces and stresses, and our own optimiser moves the atoms and the cell, with the stress corrected for the finite cutoff."}, "values": {"volume_Å3_per_atom": 24.53, "density_g_per_cm3": 4.27, "formation_energy_eV_per_atom": -0.374, "band_gap_eV": 0.11, "least_direct_gap_eV": 0.92, "magnetic_order": "none"}, "structure": {"cell": {"a": 6.84, "c": 8.388}, "sites": [["K", "2a", 0, 0, 0], ["Ag", "4d", 0, 0.5, 0.25], ["Sb", "2b", 0, 0, 0.5], ["S", "8i", 0.2014, 0.2014, 0.339]], "relaxed_in": "vdW-DF-cx", "starting_structure": "a measured one from the Crystallography Open Database", "before_relaxation": {"space_group": "I-42m", "cell": {"a": 6.886, "c": 8.438}, "sites": [["K", "2a", 0, 0, 0], ["Ag", "4d", 0, 0.5, 0.25], ["Sb", "2b", 0, 0, 0.5], ["S", "8i", 0.199, 0.199, 0.342]]}}, "measured": ["Measured at an unlisted temperature: a = 6.886 Å and c = 8.438 Å (Schimek et al., Journal of Solid State Chemistry, 1996; COD 1509659). The relaxed volume is 1.9% smaller. In the measured cell, the relaxed fractional coordinates put every atom within 0.04 Å of its measured place."], "notes_on_the_results": {"notes": ["Relaxed KAg₂SbS₄: space group I-42m, 8 atoms in the primitive cell, 24.53 Å³ per atom, 4.27 g/cm³", "Neighbours: K has 8 S (4 at 3.19 and 4 at 3.45 Å) [KS₈ triangular dodecahedron]. Ag has 4 S at 2.57 Å [AgS₄, with angles of 95 and 146°]. Sb has 4 S at 2.37 Å [SbS₄ tetrahedron]. S has 1 Sb at 2.37 Å, 2 Ag at 2.57 Å and 2 K at 3.19 and 3.45 Å.", "Formation energy: −0.374 eV per atom, from bcc K (space group Im-3m), fcc Ag (space group Fm-3m), rhombohedral Sb (space group R-3m) and orthorhombic S₈ (space group Fddd).", "Magnetism: no moments survive from a start with parallel spins.", "Band gap (vdW-DF-cx): 0.11 eV, indirect, from the zone-boundary point k = (0, 0, 1) to Γ. The least direct gap is 0.92 eV, at the zone-boundary point k = (0, 0, 1). Here k is in the reciprocal axes of the conventional cell."]}, "run_times": {"this_calculation": ["VASP, vdW-DF-cx single point, 3 runs (8 atoms): from 38 s (3×3×3 k-mesh, spin-polarised, light settings) to 1.9 min (128 k-points) on 16 vCPUs (AMD EPYC), summing to 3.4 min.", "The learned potential PET-OMat, finite-difference Hessian to precondition DFT's relaxation (8 atoms): 10 s on 4 vCPUs (AMD EPYC).", "VASP, vdW-DF-cx relaxation (8 atoms, 75 k-points, 4 steps): 2.5 min on 16 vCPUs (Intel Xeon).", "VASP, vdW-DF-cx single point with band energies (8 atoms, 5×5×5 k-mesh, bands at 73 k-points): 1.8 min on 16 vCPUs (AMD EPYC).", "Together these used 2.1 vCPU-hours."]}}